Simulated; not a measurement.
{"formula": "K", "space_group": "Im-3m", "property": "sound speeds, the Debye temperature, and rough estimates of the thermal conductivity", "method": {"name": "Christoffel's equation for sound, starting from the crystal as relaxed in r²SCAN", "program": "VASP 6.6.1", "run_in": "r²SCAN", "by_quantity": ["Debye temperature, longitudinal speed of sound, transverse speed of sound: r²SCAN, from the elastic constants"], "in_general": "The elastic constants, from strained cells in the ground state's own method, give the speeds and the Debye temperature. Cahill's model gives the conductivity of a glass, and Slack's formula a rough one for the crystal, with no scattering calculated and the anharmonicity guessed from Poisson's ratio. In our test on 51 measured crystals, with r²SCAN's elastic constants, Slack's was typically off by a factor of 2.6, either way. The ground state's own program gives the stresses. Our own scripts fit the elastic constants to them, and apply the published formulas."}, "values": {"longitudinal_sound_speed_of_a_polycrystal_in_km/s": 2.45, "shear_sound_speed_of_a_polycrystal_in_km/s": 1.17, "Debye_mean_of_the_sound_speeds_in_km/s": 1.23, "highest_sound_speed_in_any_direction_in_km/s": 2.85, "lowest_sound_speed_in_any_direction_in_km/s": 0.62, "acoustic_impedance_of_a_polycrystal_in_MRayl": 2.1, "Debye_temperature_from_the_elastic_constants_in_K": 86, "least_lattice_thermal_conductivity_at_300_K_by_Cahill's_model_in_W/(m_K)": 0.15, "lattice_thermal_conductivity_at_300_K_by_Slack's_formula_in_W/(m_K)": null}, "structure": {"cell": {"a": 5.346}, "sites": [["K", "2a", 0, 0, 0]], "relaxed_in": "r²SCAN", "starting_structure": "a measured one from the Crystallography Open Database"}, "notes_on_the_results": {"notes": ["Sound, from the elastic constants by VASP's r²SCAN: in a polycrystal 2.45 km/s lengthwise and 1.17 in shear, from a bulk modulus of 3.5 GPa, a shear modulus of 1.2 GPa and a density of 0.85 g/cm³. Its acoustic impedance is 2.1 MRayl.", "The three waves' speeds in km/s are 2.16, 1.72 and 1.72 along a. Over all directions they range from 0.62 to 2.85.", "Debye temperature: 86 K, from a mean speed of 1.23 km/s, which is over the single crystal's directions and weights the slowest waves most.", "Cahill's model gives 0.15 W/(m K) at 300 K for the conductivity that its lattice would have as a glass, which is roughly the least that it could have.", "In r²SCAN it is a metal, whose electrons carry and scatter heat, so Slack's estimate is left out."]}, "run_times": {"this_calculation": ["The learned potential PET-OMat, finite-difference Hessian to precondition DFT's relaxation, 2 runs (1 atom): 1 s each on 4 vCPUs (AMD EPYC).", "VASP, r²SCAN relaxation in a fixed cell for the elastic constants, 2 runs (1 atom, 18×18×18 k-mesh, 1 step): 1.8 to 1.9 min each on 16 vCPUs (AMD EPYC).", "Together these used 60 vCPU-minutes."]}}